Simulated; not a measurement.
{"formula": "CaMn2O4", "space_group": "P2_1/m", "property": "relaxed structure and formation energy", "method": {"name": "r²SCAN+U (U = 1.7 eV on Mn)", "program": "dft", "known_error": "On oxides and halides with a U in our tests, it missed measured formation enthalpies by 0.03 eV per atom and volumes by 1% on average. Its competing phases and elements may have used any of our builds. Put on one zero, their energies agreed within 0.13 meV per atom in nine of ten, but about one magnetic run in fifty ended in another state."}, "notes": ["A learned potential took the relaxation's first steps, and DFT finished it. No distortion of lower symmetry was looked for, except any that an order of spins or orbitals brings, so the crystal may be unstable against one.", "The hull is built from a list of measured and predicted phases of these elements, in the same method. Most of those were relaxed by a learned potential and then loosely by DFT, which in a few left the potential's cell as it was.", "The energies of the metals with a U, and of O₂, F₂ and Cl₂, each have a shift that is fitted to measured formation enthalpies.", "A label such as Ca1 counts that element's sites, in the structure's order.", "The formation energy is relative to fcc Ca, Mn's fitted energy and O₂'s fitted energy.", "Its gap is called direct or indirect in the zone of the magnetic cell, which is twice as large as the crystal's primitive cell and folds its bands.", "In our tests on oxides, the gap in r²SCAN with a U missed measured ones by 0.5 eV on average, and was about as often too wide as too narrow.", "r²SCAN+U can choose the wrong magnetic order, or give one to a crystal that really has none."], "caution": "Some of these results are doubtful; see the notes after them.", "values": {"formation_energy_eV_per_atom": -2.428, "energy_above_hull_meV_per_atom": 41, "band_gap_eV": 1.84, "gap_is_direct": false, "least_direct_gap_eV": 1.86, "density_g_per_cm3": 4.1, "volume_Å3_per_atom": 12.38, "magnetic_order": "antiferromagnetic", "kind_of_order_is_decided_in_this_method": true, "net_moment_μB_per_formula_unit": 0.0, "dimensions_of_bonding": 3, "is_polar": false, "nearest_neighbours_Å": {"Mn–O": 1.9, "Ca–O": 2.29}, "neighbours": {"Ca1": "6 O (2 at 2.29 and 4 at 2.40 Å) [CaO₆ trigonal prism]", "Ca2": "6 O (2 at 2.35, 2 at 2.39 and 2 at 2.45 Å) [CaO₆ trigonal prism]", "Mn1 and Mn2": "6 O (4 at 1.90 to 1.98 and 2 at 2.27 to 2.33 Å) [MnO₆ octahedron, uneven bonds, angles 83 to 97°]", "Mn3": "6 O (4 at 1.90 to 1.97, 1 at 2.27 and 1 at 2.56 Å) [MnO₆ octahedron, uneven bonds, angles 84 to 100°]", "O1 and O2": "3 Mn (2 at 1.90 to 1.91 and 1 at 2.27 to 2.33 Å, the nearest two 95 to 97° apart) and 1 Ca at 2.29 to 2.35 Å", "O3": "3 Mn (1 at 1.91, 1 at 1.98 and 1 at 2.56 Å, the nearest two 94° apart) and 2 Ca at 2.39 and 2.40 Å", "O4": "3 Mn (1 at 1.96, 1 at 1.97 and 1 at 2.27 Å, the nearest two 92° apart) and 2 Ca at 2.40 and 2.45 Å"}, "shortest_distances_of_other_pairs_Å": {"Mn–Mn": 2.82, "Ca–Mn": 2.95, "Ca–Ca": 3.57}, "lowest_mixture_of_other_formulas": [{"formula": "Mn3O4", "space_group": "I4_1/amd", "share_of_atoms": 0.5, "formation_energy_eV_per_atom": -2.061}, {"formula": "Ca2MnO4", "space_group": "I4_1/acd", "share_of_atoms": 0.5, "formation_energy_eV_per_atom": -2.784, "structure_is_from": "the Materials Project"}], "energy_above_that_mixture_meV_per_atom": -6}, "measured": ["Measured on CaMn2O4 (marokite, Pbcm): density 4.64 g/cm³ (single crystal).", "Measured on CaMn2O4 (marokite, Pbcm): density 4.63 g/cm³ (calculated from X-ray cell).", "Measured on CaMn2O4 (Pbcm): volume 10.64 Å³/atom (2 K, diffraction).", "Measured on CaMn2O4 (Pbcm): volume 10.91 Å³/atom (300 K, diffraction).", "Measured on CaMn2O4 (Pbcm): volume 10.89 Å³/atom (293 K, diffraction)."], "structure": {"cell": {"a": 5.09, "b": 11.07, "c": 6.188, "beta": 96.24}, "sites": [["Ca", "2e", 0.1324, 0.25, 0.2802], ["Ca", "2e", 0.4986, 0.25, 0.8056], ["Mn", "2a", 0, 0, 0], ["Mn", "2c", 0, 0, 0.5], ["Mn", "4f", 0.4999, 0.0139, 0.2572], ["O", "4f", 0.1729, 0.5983, 0.7259], ["O", "4f", 0.2015, 0.5909, 0.2204], ["O", "4f", 0.3089, 0.1101, 0.0375], ["O", "4f", 0.3164, 0.1014, 0.5367]], "relaxed_in": "r²SCAN+U (U = 1.7 eV on Mn)", "before_relaxation": {"source": "a calculated one from the Materials Project", "space_group": "P-1", "cell": {"a": 5.164, "b": 6.213, "c": 11.179, "alpha": 90.16, "beta": 90.17, "gamma": 92.96}, "sites": [["Ca", "2i", 0.1324, 0.2679, 0.2508], ["Ca", "2i", 0.4937, 0.2174, 0.7492], ["Mn", "1a", 0, 0, 0], ["Mn", "1b", 0, 0, 0.5], ["Mn", "1c", 0, 0.5, 0], ["Mn", "1g", 0, 0.5, 0.5], ["Mn", "2i", 0.4929, 0.7467, 0.5137], ["Mn", "2i", 0.4968, 0.7467, 0.986], ["O", "2i", 0.1684, 0.7851, 0.5971], ["O", "2i", 0.1692, 0.7244, 0.9009], ["O", "2i", 0.2001, 0.2218, 0.9105], ["O", "2i", 0.2026, 0.276, 0.5872], ["O", "2i", 0.3086, 0.537, 0.3981], ["O", "2i", 0.3153, 0.0262, 0.1093], ["O", "2i", 0.3201, 0.5304, 0.1022], ["O", "2i", 0.3209, 0.0307, 0.392]]}}, "notes_on_the_results": {"notes": ["The crystal's relaxation began in space group P-1 with 28 atoms in the primitive cell, and ended within 0.03 Å of the higher symmetry of space group P2_1/m.", "Through its 6 O, Ca1 shares edges with 2 Ca and 6 Mn, and corners with 6 Mn. Through its 6 O, Ca2 shares faces with 2 Mn, edges with 2 Ca, and corners with 12 Mn. Through their 6 O, Mn1 and Mn2 each share edges with 2 Ca and 6 Mn, and corners with 4 Ca. Through its 6 O, Mn3 shares a face with 1 Ca, edges with 1 Ca and 6 Mn, and corners with 5 Ca.", "The crystal lies 41 meV per atom above another structure of this formula, a measured one (COD 9012372) in space group Pbcm. That structure has a formation energy of −2.469 eV per atom and 10.9 Å³ per atom, and is listed with 28 atoms in its primitive cell. On its own mesh of k-points, that structure's gap is 2.2 eV in r²SCAN+U (a full calculation may find another magnetic order, and a gap that differs by about 1 eV).", "Occupations of the d shells' natural orbitals, out of 1 for each spin, with U = 1.7 eV on Mn: Mn1, majority 1.00 × 2, 0.99, 0.98, 0.46 and minority 0.26, 0.15, 0.09, 0.08, 0.06; Mn2, majority 1.00 × 2, 0.99, 0.98, 0.47 and minority 0.26, 0.14, 0.09 × 2, 0.06; Mn3, majority 1.00 × 2, 0.99, 0.98, 0.47 and minority 0.27, 0.13, 0.10, 0.09, 0.08.", "The electrons with a U may settle in several states, and this is the lowest that a search found in this cell."]}, "run_times": {"relaxation_and_ground_state": ["The learned potential PET-OMat, first guess at the structure, which DFT may not use (28 atoms): 11 s on 4 vCPUs (Intel Xeon).", "r²SCAN+U single point, 82 runs (spin-polarised): from 11 s (28 atoms, 60 k-points, light settings) to 1.7 min (56 atoms, 60 k-points) on 16 vCPUs, summing to 40 min.", "r²SCAN+U search for the lowest filling of the orbitals, 2 runs (spin-polarised, light settings): 70 s (56 atoms, 4 k-points) and 2.8 min (28 atoms, 8 k-points) on 4 vCPUs (Intel Xeon).", "r²SCAN+U relaxation, 7 runs (spin-polarised): from 28 s (28 atoms, 24 k-points, 7 steps) to 65 s (28 atoms, 60 k-points, 8 steps) on 16 vCPUs, summing to 5.5 min.", "r²SCAN+U single point with band energies, 3 runs (56 atoms, 60 k-points, spin-polarised): from 59 s (bands at 17 k-points) to 3.9 min (bands at 47 k-points) on 16 vCPUs, summing to 6.9 min.", "Together these used 14 vCPU-hours."]}}